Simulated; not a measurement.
{"formula": "Mg2SBr2", "space_group": "P-3m1", "property": "refractive index and optical absorption", "method": {"name": "r²SCAN+rVV10 by independent particles, moved to HSE06's gap, without excitons, local fields, phonons or spin–orbit coupling", "program": "dft", "known_error": "In our tests on 54 crystals with direct gaps over 1.2 eV, it missed the refractive index measured below the gap by 3% on average, while Abbe numbers were about a quarter too high, and absorption near the edge was often only half the measured."}, "notes": ["Local fields would lower the index and the absorption most for light polarised perpendicular to its layers. In our tests on four layered semiconductors, that index less the one within the layers was 0.2 to 0.6 too high, so a large birefringence may be half the real one, and a small one many times too small or of the wrong sign.", "The remaining notes are on the crystal's structure and ground state.", "The gap in r²SCAN+rVV10 is typically 20 to 30% too narrow, by our tests."], "caution": "Some of these results are doubtful; see the notes after them.", "values": {"refractive_index_at_long_wavelengths": 1.99, "electronic_permittivity": 3.95, "refractive_index_at_589_nm": 2.03, "refractive_index_at_589_nm_by_polarisation": {"across c": 2.04, "along c": 2.02}, "birefringence_at_long_wavelengths": 0.024, "birefringence_at_589_nm": 0.028, "abbe_number": 30, "onset_of_direct_absorption_at_1_per_μm_eV": 5.25, "onset_above_band_gap_eV": 0.3, "onset_of_direct_absorption_at_10_per_μm_eV": 5.59, "direct_absorption_at_589_nm_per_μm": 0, "efficiency_of_an_ideal_solar_cell_0.5_μm_thick_by_direct_absorption_percent": 0.0}, "structure": {"cell": {"a": 3.749, "c": 9.312}, "sites": [["Mg", "2d", "1/3", "2/3", 0.1596], ["S", "1a", 0, 0, 0], ["Br", "2d", "1/3", "2/3", 0.6768]], "relaxed_in": "r²SCAN+rVV10", "starting_structure": "a calculated one from the Alexandria database"}, "ground_state": {"method": "r²SCAN+rVV10", "program": "dft", "energy_above_hull_meV_per_atom": 8, "magnetic_order": "none"}, "notes_on_the_results": {"notes": ["Every transition is moved up by 0.32 eV, which makes the least direct gap 5.22 eV, as in HSE06. The band gap in HSE06 is 4.95 eV, and without phonons nothing is absorbed between the two.", "The transition across r²SCAN+rVV10's least direct gap, at Γ, is allowed: its Kane energy 2|p|²/m is 10.19 eV, as a mean over polarisations (15 across c and 0.00 along c). That is summed over the 2 transitions within about 0.03 eV of the lowest. Another strong transition lies only 0.04 eV higher, and isn't counted.", "The polarisations' onsets lie close together: their spread, from where one reaches 1 per μm to where all do, is 0.05 eV.", "Up to 12 eV, the mean ε₂, smoothed by 0.1 eV, has a peak of 9.4 at 8.4 eV.", "Spin–orbit coupling, which is left out, narrows the band gap by 0.07 eV, and may move the onsets by as much.", "The onsets share the error of HSE06's gap. In our tests on crystals other than halides to which it gave 4 to 6 eV, HSE06 missed 14 measured band gaps by 0.4 eV on average, nearly always too narrow, and 28 edges of absorption by as much, either way."]}, "run_times": {"this_property": ["HSE06 single point with band energies (5 atoms, 50 k-points, bands at 3 k-points): 13 s on 16 vCPUs (Intel Xeon).", "r²SCAN+rVV10 single point with independent-particle optics (5 atoms, 144 k-points, 42 bands, k·p interpolation between the k-points): 21 s on 4 vCPUs (Intel Xeon).", "r²SCAN+rVV10 single point with independent-particle optics (5 atoms, 144 k-points, 1 k-point for the optics, 13 empty bands): 10 s on 4 vCPUs (Intel Xeon).", "Together these used 5.5 vCPU-minutes."]}}